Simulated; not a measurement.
{"formula": "RbNa2Np2O7", "space_group": "P-1", "property": "orbital make-up of the electronic states", "method": {"name": "r²SCAN+U (U = 1 eV on Np), with Löwdin's projections of the states", "program": "dft", "known_error": "We haven't tested it with a U on an f shell, and without a U another choice of orbitals often changes a share by 10 to 60% of itself, and typically moves a centre by 0.1 eV, or by 0.3 for an early metal's d and 0.7 for a metal's p."}, "notes": ["The DFT code projects the states on free atoms' orbitals, made orthogonal by Löwdin's method, and our own script averages over energy, so counts and shares are approximate.", "A shell's centre is the mean energy of the middle 80% of its filled states, over all its element's atoms, and its marks are the means around their 10% and 90% points. Its count includes its share of the bonds, so a formally empty shell has one too.", "What a shell has below the lowest energy that is counted, as in the 2s bands of N, O and F, is left out, so its count can be short.", "Energies are from the valence-band top, and states are counted down to −12 eV, or −17 for Rb 4p. A shell may have gaps between its marks, so its centre is a mean and needn't be a level. Weight in a distant band can pull a mark far out, and the centre too.", "The U lowers the filled states of the shell that it acts on and raises the empty ones, so these figures depend on its size.", "In reality the 5f states of Np are much changed by spin–orbit coupling and by correlation, which are left out, so their figures are only a rough guide.", "The shares of the highest filled and the lowest empty state are means over any states that are degenerate with them. Those within 0.3 eV can differ, since a flatter band nearby can outweigh that state.", "The rest of the states lies in shells that aren't named, such as most elements' outer s, or in no orbital, as between the atoms. Most metals' empty p shells aren't projected on, so their neighbours' counts and shares take in part of that weight.", "The d shell of Np is wide enough to take in part of the neighbours' states, so its weight in the filled states can be too high.", "These states are calculated without spin–orbit coupling, which would split Rb 4p.", "The remaining notes are on the crystal's structure and ground state.", "The ground state's moments on neptunium are the spins alone, without the orbital moments that spin–orbit coupling brings. The real moments on neptunium, and their order, may be quite different, or they may vanish.", "With spin–orbit coupling a gap in r²SCAN+U is usually too narrow, so it needn't be nearer the real one than the gap without.", "r²SCAN+U can choose the wrong magnetic order, or give one to a crystal that really has none.", "With a U, an order of the f orbitals can distort a crystal far more than it really does."], "caution": "The crystal's structure or ground state is in some doubt; see the notes after the results.", "structure": {"cell": {"a": 6.128, "b": 6.133, "c": 10.179, "alpha": 89.78, "beta": 72.71, "gamma": 89.94}, "sites": [["Rb", "2i", 0.2497, 0.2498, 0.0001], ["Na", "2i", 0.2464, 0.0001, 0.4995], ["Na", "2i", 0.2469, 0.4996, 0.4994], ["Np", "2i", 0.1383, 0.7501, 0.2232], ["Np", "2i", 0.3598, 0.7499, 0.7802], ["O", "2i", 0.0353, 0.7501, 0.4282], ["O", "2i", 0.0968, 0.4856, 0.7793], ["O", "2i", 0.099, 0.0116, 0.7798], ["O", "2i", 0.2571, 0.7509, 0.9852], ["O", "2i", 0.3754, 0.9861, 0.2215], ["O", "2i", 0.3776, 0.5117, 0.2222], ["O", "2i", 0.4596, 0.749, 0.5817]], "relaxed_in": "r²SCAN+U (U = 1 eV on Np)", "starting_structure": "a calculated one from the Alexandria database"}, "values": {"filled_shells": {"Rb 4p": {"electrons_per_atom": 5.9, "centre_eV": -9.67, "lower_mark_eV": -9.8, "upper_mark_eV": -9.3}, "Np 6d": {"electrons_per_atom": 1.6, "centre_eV": -3.71, "lower_mark_eV": -4.9, "upper_mark_eV": -2.5}, "Np 5f": {"electrons_per_atom": 3.6, "centre_eV": -1.86, "lower_mark_eV": -3.3, "upper_mark_eV": -0.3}, "O 2p": {"electrons_per_atom": 4.7, "centre_eV": -2.7, "lower_mark_eV": -4.2, "upper_mark_eV": -1.3}}, "shares_within_0.3_eV_of_the_valence_band_top_percent": {"Np 5f": 74, "O 2p": 23, "Np 6d": 1, "the rest": 2}, "shares_within_0.3_eV_of_the_conduction_band_bottom_percent": {"Np 5f": 88, "O 2p": 8, "Np 6d": 2, "the rest": 2}, "shares_of_the_highest_filled_state_percent": {"Np 5f": 69, "O 2p": 28, "the rest": 3}, "shares_of_the_lowest_empty_state_percent": {"Np 5f": 95, "O 2p": 3, "the rest": 3}}, "ground_state": {"method": "r²SCAN+U", "program": "dft", "energy_above_hull_meV_per_atom": 50, "magnetic_order": "antiferromagnetic", "kind_of_order_is_decided_in_this_method": false}, "notes_on_the_results": {"notes": ["The highest energy at which Rb 4p holds most of the states is −9.56 eV, and the next band begins 4.60 eV above that.", "The remaining notes are on the crystal's structure and ground state.", "The crystal's structure is within 0.1 Å of space group Cmcm.", "The crystal's relaxation began in space group I4/mmm with 12 atoms in the primitive cell, and didn't keep that symmetry.", "The magnetic order is undecided, since the lowest states are too close to rank with confidence.", "The gap depends on the order: in r²SCAN+U and on the same k-points, another state, with a net moment of 1.0 μB per formula unit, has a gap that is 0.09 eV wider.", "The electrons with a U may settle in several states, and this is the lowest that a search found in this cell."]}, "run_times": {"this_property": ["r²SCAN+U single point with density of states (24 atoms, 60 k-points, 540-point k-mesh for the density of states, spin-polarised): 11 min on 16 vCPUs (Intel Xeon)."]}}